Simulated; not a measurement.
{"series": "Core levels after adsorption of compounds of Hf on amorphous Si₃N₄ with 4.3 NH₂ and 4.3 NH per nm²", "what_changes": "the ligands", "about": "These values are gathered from the members' own records, and the series may have further members that aren't given here. A pair of members is compared in the methods that have both. The methods disagree on it if two put it in opposite orders, each by more than any stated margin, and it's otherwise too close to tell if one is within that margin. Signs are counted likewise. A percentage is null where the mean size is within the margin. Agreement between methods doesn't show that they're right.", "quantities": [{"quantity": "Hf 4f7/2 binding energy from the clean face's vacuum level, in eV", "methods_and_checks": ["Plane-wave PAW DFT in VASP 6.6.1, as the difference of total energies with and without a core hole, corrected on a surface for the hole's periodic images. Each functional takes the same structure, which r²SCAN+rVV10 in our DFT code relaxed, mostly from a learned potential's proposal. Each element's binding energies are tied to one measured line, so the functionals' agreement on their size shows little, and it's their changes between members that test them. The runs have a frozen core, and on our test molecules r²SCAN's 2p shifts of Al, Si, P and S were on average 6 to 7% larger than all-electron PySCF's, by up to 0.6 eV, and some metals' were off by as large a share or more. A small shift whose initial- and final-state parts nearly cancel can be off by a larger one. A member with unlike atoms of an element gives the sort that its note names. Unless the quantity names an element, that atom can be of another element from one member to the next, as the one that binds comes first. Outside metals each face has its own zero, its vacuum level, so a change of binding energy between faces includes that of their potentials, and spectra wouldn't show it as it stands. Members can differ in their site and coverage, and their own records have the known errors."], "members": [{"member": "HfF4", "note": "4f7/2 of Hf in HfF4, bonded to 4 F, and to 2 N of the surface; its sort is unchecked against measurements", "r²SCAN": 21.21, "HSE06": 21.22, "PBEsol": 20.79}, {"member": "HfCl4", "note": "4f7/2 of Hf in HfCl4, bonded to 4 Cl, and to 2 N of the surface; its own record has a doubt; its sort is unchecked against measurements. Its energy was slow to settle, probably as electrons drifted into a level that the hole pulls down, so every functional's value may include some or all of that transfer.", "r²SCAN": 21.21, "HSE06": 21.22, "PBEsol": 20.79}, {"member": "HfBr4", "note": "4f7/2 of Hf in HfBr4, bonded to 4 Br, and to 2 N of the surface; its own record has a doubt; its sort is unchecked against measurements. Its energy was slow to settle, probably as electrons drifted into a level that the hole pulls down, so every functional's value may include some or all of that transfer.", "r²SCAN": 21.1, "HSE06": 21.13, "PBEsol": 20.7}, {"member": "HfI4", "note": "4f7/2 of Hf in HfI4, bonded to 4 I, and to N of the surface; its sort is unchecked against measurements", "r²SCAN": 20.23, "HSE06": 20.26, "PBEsol": 19.9}, {"member": "Hf(OMe)4", "note": "4f7/2 of Hf in Hf(OMe)4, bonded to 4 O, and to 2 N of the surface; its sort is unchecked against measurements", "r²SCAN": 20.38, "HSE06": 20.4, "PBEsol": 20.01}, {"member": "Hf(NMe2)4", "note": "4f7/2 of Hf in Hf(NMe2)4, bonded to 4 N, and to N of the surface; its sort is unchecked against measurements", "r²SCAN": 20.08, "HSE06": 20.07, "PBEsol": 19.73}], "agreement": {"margin": 0.1, "all methods": {"on_each_member's_sign": {"agree": 6, "disagree": 0}, "on_each_pair's_order": {"agree": 12, "disagree": 0, "too_close_to_tell": 3}}, "HSE06 against r²SCAN": {"on_each_member's_sign": {"agree": 6, "disagree": 0}, "on_each_pair's_order": {"agree": 12, "disagree": 0, "too_close_to_tell": 3}, "mean_difference": 0.015, "mean_absolute_difference_as_percent_of_the_mean_size": 0.1, "mean_absolute_difference_in_changes_between_members_as_percent_of_their_mean_size": 2.9}, "PBEsol against r²SCAN": {"on_each_member's_sign": {"agree": 6, "disagree": 0}, "on_each_pair's_order": {"agree": 12, "disagree": 0, "too_close_to_tell": 3}, "mean_difference": -0.382, "mean_absolute_difference_as_percent_of_the_mean_size": 1.8, "mean_absolute_difference_in_changes_between_members_as_percent_of_their_mean_size": 7.4}}}, {"quantity": "shift of the named atom's line from the free molecule's, in eV", "methods_and_checks": ["Plane-wave PAW DFT in VASP 6.6.1, as the difference of total energies with and without a core hole, corrected on a surface for the hole's periodic images. Each functional takes the same structure, which r²SCAN+rVV10 in our DFT code relaxed, mostly from a learned potential's proposal. Each element's binding energies are tied to one measured line, so the functionals' agreement on their size shows little, and it's their changes between members that test them. The runs have a frozen core, and on our test molecules r²SCAN's 2p shifts of Al, Si, P and S were on average 6 to 7% larger than all-electron PySCF's, by up to 0.6 eV, and some metals' were off by as large a share or more. A small shift whose initial- and final-state parts nearly cancel can be off by a larger one. A member with unlike atoms of an element gives the sort that its note names. Unless the quantity names an element, that atom can be of another element from one member to the next, as the one that binds comes first. Outside metals each face has its own zero, its vacuum level, so a change of binding energy between faces includes that of their potentials, and spectra wouldn't show it as it stands. Members can differ in their site and coverage, and their own records have the known errors."], "members": [{"member": "HfF4", "note": "4f7/2 of Hf in HfF4, bonded to 4 F, and to 2 N of the surface; counted from free HfF4's Hf bonded to 4 F; its sort is unchecked against measurements", "r²SCAN": -4.0, "HSE06": -4.06, "PBEsol": -4.07}, {"member": "HfCl4", "note": "4f7/2 of Hf in HfCl4, bonded to 4 Cl, and to 2 N of the surface; counted from free HfCl4's Hf bonded to 4 Cl; its own record has a doubt; its sort is unchecked against measurements. Its energy was slow to settle, probably as electrons drifted into a level that the hole pulls down, so every functional's value may include some or all of that transfer.", "r²SCAN": -3.06, "HSE06": -3.05, "PBEsol": -3.1}, {"member": "HfBr4", "note": "4f7/2 of Hf in HfBr4, bonded to 4 Br, and to 2 N of the surface; counted from free HfBr4's Hf bonded to 4 Br; its own record has a doubt; its sort is unchecked against measurements. Its energy was slow to settle, probably as electrons drifted into a level that the hole pulls down, so every functional's value may include some or all of that transfer.", "r²SCAN": -2.78, "HSE06": -2.75, "PBEsol": -2.8}, {"member": "HfI4", "note": "4f7/2 of Hf in HfI4, bonded to 4 I, and to N of the surface; counted from free HfI4's Hf bonded to 4 I; its sort is unchecked against measurements", "r²SCAN": -3.06, "HSE06": -3.08, "PBEsol": -3.06}, {"member": "Hf(OMe)4", "note": "4f7/2 of Hf in Hf(OMe)4, bonded to 4 O, and to 2 N of the surface; counted from free Hf(OMe)4's Hf bonded to 4 O; its sort is unchecked against measurements", "r²SCAN": -1.14, "HSE06": -1.15, "PBEsol": -1.19}, {"member": "Hf(NMe2)4", "note": "4f7/2 of Hf in Hf(NMe2)4, bonded to 4 N, and to N of the surface; counted from free Hf(NMe2)4's Hf bonded to 4 N; its sort is unchecked against measurements", "r²SCAN": -0.11, "HSE06": -0.12, "PBEsol": -0.19}], "agreement": {"margin": 0.1, "all methods": {"on_each_member's_sign": {"agree": 6, "disagree": 0}, "on_each_pair's_order": {"agree": 14, "disagree": 0, "too_close_to_tell": 1}}, "HSE06 against r²SCAN": {"on_each_member's_sign": {"agree": 6, "disagree": 0}, "on_each_pair's_order": {"agree": 14, "disagree": 0, "too_close_to_tell": 1}, "mean_difference": -0.01, "mean_absolute_difference_as_percent_of_the_mean_size": 1.0, "mean_absolute_difference_in_changes_between_members_as_percent_of_their_mean_size": 2.1}, "PBEsol against r²SCAN": {"on_each_member's_sign": {"agree": 6, "disagree": 0}, "on_each_pair's_order": {"agree": 14, "disagree": 0, "too_close_to_tell": 1}, "mean_difference": -0.0433, "mean_absolute_difference_as_percent_of_the_mean_size": 1.8, "mean_absolute_difference_in_changes_between_members_as_percent_of_their_mean_size": 2.2}}}, {"quantity": "shift from the substrate's own line, of a surface atom that the species has changed, in eV", "methods_and_checks": ["Plane-wave PAW DFT in VASP 6.6.1, as the difference of total energies with and without a core hole, corrected on a surface for the hole's periodic images. Each functional takes the same structure, which r²SCAN+rVV10 in our DFT code relaxed, mostly from a learned potential's proposal. Each element's binding energies are tied to one measured line, so the functionals' agreement on their size shows little, and it's their changes between members that test them. The runs have a frozen core, and on our test molecules r²SCAN's 2p shifts of Al, Si, P and S were on average 6 to 7% larger than all-electron PySCF's, by up to 0.6 eV, and some metals' were off by as large a share or more. A small shift whose initial- and final-state parts nearly cancel can be off by a larger one. A member with unlike atoms of an element gives the sort that its note names. Unless the quantity names an element, that atom can be of another element from one member to the next, as the one that binds comes first. Outside metals each face has its own zero, its vacuum level, so a change of binding energy between faces includes that of their potentials, and spectra wouldn't show it as it stands. Members can differ in their site and coverage, and their own records have the known errors."], "members": [{"member": "HfF4", "note": "1s of surface N bonded to 2 H and Si, and to Hf of the species; its sort is unchecked against measurements", "r²SCAN": 2.48, "HSE06": 2.48, "PBEsol": 2.28}, {"member": "HfCl4", "note": "1s of surface N bonded to 3 Si, and to Hf of the species; its sort is unchecked against measurements", "r²SCAN": 0.99, "HSE06": 1.04, "PBEsol": 0.93}, {"member": "HfBr4", "note": "1s of surface N bonded to 3 Si, and to Hf of the species; its sort is unchecked against measurements", "r²SCAN": 1.01, "HSE06": 1.06, "PBEsol": 0.96}, {"member": "HfI4", "note": "1s of surface N bonded to 2 Si, and to Hf of the species; its sort is unchecked against measurements", "r²SCAN": -0.6, "HSE06": -0.58, "PBEsol": -0.56}, {"member": "Hf(OMe)4", "note": "2p3/2 of surface Si bonded to 4 N, and to O of the species; its sort is unchecked against measurements", "r²SCAN": 0.4, "HSE06": 0.42, "PBEsol": 0.37}, {"member": "Hf(NMe2)4", "note": "2p3/2 of surface Si bonded to 3 N, and to N of the species; its sort is unchecked against measurements", "r²SCAN": 0.8, "HSE06": 0.86, "PBEsol": 0.75}], "agreement": {"margin": 0.1, "all methods": {"on_each_member's_sign": {"agree": 6, "disagree": 0}, "on_each_pair's_order": {"agree": 14, "disagree": 0, "too_close_to_tell": 1}}, "HSE06 against r²SCAN": {"on_each_member's_sign": {"agree": 6, "disagree": 0}, "on_each_pair's_order": {"agree": 14, "disagree": 0, "too_close_to_tell": 1}, "mean_difference": 0.0333, "mean_absolute_difference_as_percent_of_the_mean_size": 3.2, "mean_absolute_difference_in_changes_between_members_as_percent_of_their_mean_size": 2.4}, "PBEsol against r²SCAN": {"on_each_member's_sign": {"agree": 6, "disagree": 0}, "on_each_pair's_order": {"agree": 14, "disagree": 0, "too_close_to_tell": 1}, "mean_difference": -0.0583, "mean_absolute_difference_as_percent_of_the_mean_size": 6.8, "mean_absolute_difference_in_changes_between_members_as_percent_of_their_mean_size": 7.4}}}, {"quantity": "C 1s binding energy from the clean face's vacuum level, in eV", "methods_and_checks": ["Plane-wave PAW DFT in VASP 6.6.1, as the difference of total energies with and without a core hole, corrected on a surface for the hole's periodic images. Each functional takes the same structure, which r²SCAN+rVV10 in our DFT code relaxed, mostly from a learned potential's proposal. Each element's binding energies are tied to one measured line, so the functionals' agreement on their size shows little, and it's their changes between members that test them. The runs have a frozen core, and on our test molecules r²SCAN's 2p shifts of Al, Si, P and S were on average 6 to 7% larger than all-electron PySCF's, by up to 0.6 eV, and some metals' were off by as large a share or more. A small shift whose initial- and final-state parts nearly cancel can be off by a larger one. A member with unlike atoms of an element gives the sort that its note names. Unless the quantity names an element, that atom can be of another element from one member to the next, as the one that binds comes first. Outside metals each face has its own zero, its vacuum level, so a change of binding energy between faces includes that of their potentials, and spectra wouldn't show it as it stands. Members can differ in their site and coverage, and their own records have the known errors."], "members": [{"member": "Hf(OMe)4", "note": "1s of C in Hf(OMe)4, bonded to 3 H and O; its sort is unchecked against measurements", "r²SCAN": 290.55, "HSE06": 290.57, "PBEsol": 290.45}, {"member": "Hf(NMe2)4", "note": "1s of C in Hf(NMe2)4, bonded to 3 H and N; the mean of 1 at 289.25 and 7 at 289.87 in r²SCAN; its sort is unchecked against measurements", "r²SCAN": 289.79, "HSE06": 289.83, "PBEsol": 289.68}], "agreement": {"margin": 0.1, "all methods": {"on_each_member's_sign": {"agree": 2, "disagree": 0}, "on_each_pair's_order": {"agree": 1, "disagree": 0}}, "HSE06 against r²SCAN": {"on_each_member's_sign": {"agree": 2, "disagree": 0}, "on_each_pair's_order": {"agree": 1, "disagree": 0}, "mean_difference": 0.03, "mean_absolute_difference_as_percent_of_the_mean_size": 0.0, "mean_absolute_difference_in_changes_between_members_as_percent_of_their_mean_size": 2.6}, "PBEsol against r²SCAN": {"on_each_member's_sign": {"agree": 2, "disagree": 0}, "on_each_pair's_order": {"agree": 1, "disagree": 0}, "mean_difference": -0.105, "mean_absolute_difference_as_percent_of_the_mean_size": 0.0, "mean_absolute_difference_in_changes_between_members_as_percent_of_their_mean_size": 1.3}}}]}